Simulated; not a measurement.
{"property": "capture of carriers at a defect's level", "host": "zinc-blende GaAs", "formula": "GaAs", "space_group": "F-43m", "defect": "O on a site of As next to an interstitial H", "symbol": "O_As–H_i", "level": "(+1/0)", "method": "Every value is calculated by DFT, and not measured, in our plane-wave PAW DFT code. Each is under its method's name: the screened hybrid HSE06; DD-r²SCAN, which is r²SCAN with a share of 1/ε∞ = 0.086 of unscreened exact exchange; the middle-range hybrid HISS; or plain r²SCAN, whose gap is too narrow. The cell has 216 sites, on r²SCAN's lattice, with one mean-value k-point and smooth cutoffs centred on 510 eV (HSE06 and HISS) and 540 eV (DD-r²SCAN and r²SCAN). The defect's runs and the band edges take large frozen cores for As. Each charge's start came from a search of many sites, shapes and spins in r²SCAN and HSE06, on an earlier build. HSE06 relaxed those starts. To find two states that a downhill path joins, one charge's structure is then given the other charge and relaxed. Each method relaxed both states at those spins, and followed each along the line through the minima, with closed shells kept unpolarised. Lower electronic states were searched for at both minima's structures, and not at the other points. The points take a looser SCF tolerance than the default, which moved a test's energy by under 0.2 meV. Where the carrier leaves its orbital on the defect, the difference of the two curves is extended as a straight line. Levels have Kumagai and Oba's correction (Phys. Rev. B 89, 195205), and count from that method's own band edges. The ions beyond the cell are added, as a second vibration that a point charge displaces, to the relaxation energies, Huang–Rhys factors, light, barriers and cross-sections. Cross-sections follow Alkauskas, Yan and Van de Walle (Phys. Rev. B 90, 075202), on each method's anharmonic curves. All take HSE06's electron–phonon coupling with the bands within 26 meV of the edge, uncorrected for the cell's charge, and a point charge's Sommerfeld factor at HSE06's harmonic mean mass. That analysis is by our own code. There is no spin–orbit coupling, dispersion term, vibrational entropy or narrowing of the gap by vibrations.", "lab_check": {"result": "This kind missed most of the marks that were set before it was compared with measurements. Only its levels passed. The figures are HSE06's, mostly for Si, Ge and GaN, and no gate oxide or silicon nitride was checked.", "levels": "Passed in HSE06 and DD-r²SCAN, and missed in the other two. 55 of 57 were found, and missed by 0.13 eV on average (10% of the gap), and by up to 0.67. DD-r²SCAN's missed by 0.13, HISS's by 0.18 and r²SCAN's by 0.28. Differences within a host missed by 0.14 eV, which is 90% of their mean size, though those over 0.2 eV had the right sign in 93% of pairs. The only three in oxides (Ga₂O₃ and ZnO) were all about 0.4 eV too shallow (34 to 71% of their depth). HSE06's gaps of GaN and AlN are 8% too narrow, and the other hybrids' 5 to 16% too wide. Oxides' gaps may be further off.", "relaxation_energies": "Missed. 20 were too large by 0.17 eV on average (53% of the measured mean), as an offset and not a factor, and the other hybrids' were larger still. In GaN about 0.07 eV of that comes from how the measured ones are defined. Changes within a host were good to 28%, and those over 0.1 eV had the right sign in 96% of pairs. Ten phonon energies were 37% too low, largely as they leave out the ions beyond the cell.", "light": "Missed. All 16 energies were too low, by 0.45 eV on average (17%; DD-r²SCAN's missed by 12% and HISS's by 11%) and by up to 1.3 in ZnO, though changes over 0.2 eV within a host all had the right sign. Ten widths in GaN were within 11% on average, but their order was unreliable.", "cross_sections": "Missed badly. 30 of 44 got a value. The 16 that release under three times their relaxation energy were off by a median factor of 10, and by up to 10⁵. The other 14 were off by a median factor of about 6,000, and by up to 10¹⁰ or more, nearly all too low, as were all 7 at attractive centres.", "barriers": "Missed. The cross-sections' own had a value for only 11, which missed by 0.02 eV on average, or as much as their size. Of the 16 classical barriers on the curves, 8 were under 0.1 eV, and the rest were 0.12 to 2.3 eV. So a high barrier or a small cross-section here doesn't show that the real capture is slow."}, "known_error": "A random sample, of 69 levels of 25 defects, was repeated in HSE06 in a cell about twice as large, at one k-point. In gaps over 2 eV the levels moved by 0.3% of the gap on average, the relaxation energies by 1.5% of their mean and the barriers by 5% of theirs. In narrower gaps those were 1.3%, 7% and 27%, the last mostly in a few cases. Cross-sections typically moved under twofold, but at worst by over 10⁵ (in Ge). By the later, fuller set of those repeats, about one in nine distances between the minima, and one in seven Huang–Rhys factors, moved by 10% or more. Searching 26 crossings in all coordinates changed their barriers by about 20% of their mean, and lowered 5 by over 0.1 eV. In a small cell, VASP's HSE06 repeated 172 sums of the two relaxation energies to 0.3% of their mean in the wider gaps, and to 0.5% in the narrower. In one more it ended in another electronic state, and was 55% higher. A barrier that rests on an extended curve is rough. Searching 61 defects again, with three times the random moves, found a lower state at 7 of their 183 stable charges (4%).", "definitions": "Q is the mass-weighted distance along the straight line from the higher charge's minimum (x = 0) to the lower's (x = 1). A charge's relaxation energy is its energy at the other's structure above its own minimum. Its phonon energy is from the cell's curvature along Q about that minimum, and its Huang–Rhys factor counts the phonons in its relaxation. A barrier on the curves is the least classical energy at which the two states meet, with the carrier at its band's edge. Tunnelling or a crossing off the line can make a real activation energy far lower, and a repulsive centre's field adds to it. Marcus's is (released − λ)²/4λ, for the mean relaxation energy λ, where the two are within twofold. A capture is inverted if it releases more than the final charge's relaxation energy. Light's energies are vertical ones, between the level and that band's edge. They're given where they lie in the gap and both charges keep the carrier on the defect, and don't show that it glows. A width is at half height, for a Gaussian. It takes one vibration along the line for all those in the cell, and so is narrower than they would give wherever soft and stiff ones both take part. A cross-section is for direct capture by many phonons alone, into one final structure, and is the coefficient over √(3kT/m), with the density-of-states mass. It leaves out capture through excited or hydrogen-like states, other vibrations, Auger capture and light, so a real one can be far larger. The carrier is taken to be in its band, though many oxides trap holes by themselves. A host's atom between the sites, with an empty site beside it, has sometimes just swung aside by about 1 Å, with its bonds whole. A small v is a vacancy.", "notes_with_values_in_HSE06_unless_they_name_another_method": ["Some of these results are doubtful; see the notes after them."], "band_gap_eV": {"HSE06": 1.35, "DD-r²SCAN": 1.35, "HISS": 1.72, "r²SCAN": 0.96}, "level_above_valence_band_eV": {"HSE06": 0.48, "DD-r²SCAN": 0.52, "HISS": 0.77, "r²SCAN": 0.28}, "distance_between_the_minima_u½Å": {"HSE06": 10.18, "DD-r²SCAN": 9.77, "HISS": 9.76, "r²SCAN": 9.66}, "longest_move_of_an_atom_Å": {"HSE06": 0.79, "DD-r²SCAN": 0.77, "HISS": 0.79, "r²SCAN": 0.75}, "part_of_each_relaxation_energy_from_ions_beyond_the_cell_eV": 0.01, "states": [{"charge": 1, "net_spin_μB": 1, "structure_in_HSE06": "One H lies between the sites, with 1 O at 0.99 Å and 3 Ga at 2.27 to 2.47 Å. One O lies 0.79 Å from a 4-fold site of As, with 1 H at 0.99 Å and 2 Ga at 2.01 Å. Those two atoms are 0.99 Å apart.", "relaxation_is_a_rough_one_from_an_extended_curve_in": "HSE06, DD-r²SCAN, HISS and r²SCAN", "relaxation_energy_eV": {"HSE06": 0.89, "DD-r²SCAN": 0.86, "HISS": 1.02, "r²SCAN": 0.76}, "phonon_energy_meV": {"HSE06": 13, "DD-r²SCAN": 13, "HISS": 13, "r²SCAN": 13}, "Huang_Rhys_factor": {"HSE06": 69.0, "DD-r²SCAN": 64.0, "HISS": 75.0, "r²SCAN": 57.0}}, {"charge": 0, "net_spin_μB": 0, "structure_in_HSE06": "One H lies on a 4-fold site of As, with 1 O at 0.98 Å and 4 Ga at 2.30 to 2.45 Å. One O lies between the sites, with 1 H at 0.98 Å and 2 Ga at 1.98 Å. Those two atoms are 0.98 Å apart.", "relaxation_energy_eV": {"HSE06": 0.61, "DD-r²SCAN": 0.57, "HISS": 0.59, "r²SCAN": 0.53}, "phonon_energy_meV": {"HSE06": 14, "DD-r²SCAN": 13, "HISS": 13, "r²SCAN": 13}, "Huang_Rhys_factor": {"HSE06": 44.0, "DD-r²SCAN": 42.0, "HISS": 43.0, "r²SCAN": 39.0}}], "electron_capture": {"reaction": "O_As–H_i(+1) + e⁻ → O_As–H_i(0)", "centre": "attractive", "energy_released_eV": {"HSE06": 0.87, "DD-r²SCAN": 0.83, "HISS": 0.95, "r²SCAN": 0.68}, "barrier_on_the_curves_eV": {"HSE06": 0.3, "DD-r²SCAN": "not found, as the level stops moving", "HISS": "not found, as the level stops moving", "r²SCAN": 0.09}, "Marcus's_barrier_eV": {"HSE06": 0.01, "DD-r²SCAN": 0.0, "HISS": 0.01, "r²SCAN": 0.0}, "emitted_light_eV": {"HSE06": 0.26, "DD-r²SCAN": 0.26, "HISS": 0.35, "r²SCAN": 0.14}, "its_width_at_0_K_eV": {"HSE06": 0.1, "DD-r²SCAN": 0.1, "HISS": 0.1, "r²SCAN": 0.09}, "doubts_on_the_cross_section": "In r²SCAN the curves cross close to the minimum at which the coupling was taken, where a coupling that is linear in the move vanishes, so the cross-section may be off tenfold or more, mostly by being too small. An attractive centre often captures much faster through its hydrogen-like states.", "direct_multiphonon_cross_section_at_300_K_cm²": {"HSE06": 3.5e-17, "r²SCAN": 2.5e-15}, "in_HSE06": {"coupling_eV_per_u½Å": 0.031, "coupling_taken_at": "O_As–H_i(+1)", "Sommerfeld_factor_at_300_K": 3.2, "coefficient_at_300_K_cm³_per_s": 1.7e-09, "cross_section_cm²": {"150 K": 4.7e-18, "450 K": 1.3e-16}, "its_activation_energy_near_300_K_eV": 0.08}}, "hole_capture": {"reaction": "O_As–H_i(0) + h⁺ → O_As–H_i(+1)", "centre": "neutral", "energy_released_eV": {"HSE06": 0.48, "DD-r²SCAN": 0.52, "HISS": 0.77, "r²SCAN": 0.28}, "barrier_rests_on_an_extended_curve_in": "HSE06, DD-r²SCAN and r²SCAN", "barrier_on_the_curves_eV": {"HSE06": 0.1, "DD-r²SCAN": 0.07, "HISS": 0.03, "r²SCAN": 0.14}, "Marcus's_barrier_eV": {"HSE06": 0.02, "DD-r²SCAN": 0.01, "HISS": 0.0, "r²SCAN": 0.05}, "absorbed_light_that_frees_the_carrier_eV": {"HSE06": 1.09, "DD-r²SCAN": 1.09, "HISS": 1.37, "r²SCAN": 0.81}, "direct_multiphonon_cross_section_at_300_K_cm²": {"HSE06": 3.7e-16, "DD-r²SCAN": 1e-15, "HISS": 4.9e-15, "r²SCAN": 5e-17}, "its_range_among_the_hybrids_in_decades": 1.1, "in_HSE06": {"coupling_eV_per_u½Å": 0.0052, "coupling_taken_at": "O_As–H_i(+1)", "Sommerfeld_factor_at_300_K": 1.0, "coefficient_at_300_K_cm³_per_s": 5.6e-09, "cross_section_cm²": {"150 K": 2e-17, "450 K": 8.4e-16}, "its_activation_energy_near_300_K_eV": 0.07}}, "agreement_between_methods": {"the_level_lies": {"in the gap's lower half": "HSE06, DD-r²SCAN, HISS and r²SCAN"}, "the_lower_barrier_on_the_curves_is": {"the hole's": "HSE06", "the electron's": "r²SCAN"}, "the_electron's_capture_is": {"inverted": "HSE06, DD-r²SCAN, HISS and r²SCAN"}, "the_hole's_capture_is": {"not inverted": "HSE06, DD-r²SCAN, HISS and r²SCAN"}, "range_of_λ_among_the_hybrids_as_percent_of_its_mean": 12}, "atoms_in_HSE06": {"orbital_that_takes_the_carrier": "By Löwdin's projections at x = 0.43 and one k-point, which can make like atoms differ, it has 32% on Ga3 (mostly p) and 16% on Ga4 (mostly p), and 9% on the half of the atoms that is furthest from the defect.", "bonds_and_near_distances_that_change_most_Å_from_+1_to_0": ["Ga4–As2 2.404 → 2.644", "Ga3–As1 2.451 → 2.644", "Ga4–As3 2.401 → 2.450", "Ga4–As4 2.402 → 2.450", "Ga6–As5 2.447 → 2.494", "Ga5–As1 2.458 → 2.503"], "columns": "atom | place at x = 0, in Å from the defect's middle | move to x = 1, in Å | moments at x = 0 and 1, in μB | Bader charges likewise", "nearest_atoms": ["O1 | 0.40 -0.20 -0.21 | 0.33 0.13 0.13 | 0.07 0.00 | -1.29 -1.31", "H1 | -0.40 0.20 0.21 | 0.14 -0.28 -0.29 | 0.09 0.00 | 0.49 0.49", "Ga1 | 1.17 -1.42 1.20 | 0.13 0.00 0.06 | 0.02 0.00 | 1.05 1.06", "Ga2 | 1.17 1.21 -1.42 | 0.13 0.06 0.00 | 0.02 0.00 | 1.05 1.06", "Ga3 | -1.91 1.40 1.40 | -0.06 -0.39 -0.39 | 0.35 0.00 | 0.53 0.57", "Ga4 | -2.03 -1.73 -1.73 | 0.06 0.56 0.56 | 0.03 0.00 | 0.78 0.57", "As1 | -0.39 2.77 2.76 | -0.08 -0.21 -0.21 | 0.05 0.00 | -0.80 -0.78", "As2 | -0.33 -2.93 -2.94 | -0.14 0.22 0.22 | 0.00 0.00 | -0.80 -0.78", "As3 | -3.24 -2.92 -0.04 | -0.04 0.02 -0.01 | 0.01 0.00 | -0.81 -0.81", "As4 | -3.24 -0.03 -2.93 | -0.03 -0.01 0.01 | 0.01 0.00 | -0.81 -0.82", "Ga5 | -1.80 4.19 4.19 | 0.03 -0.12 -0.12 | 0.02 0.00 | 0.81 0.81", "Ga6 | -1.80 -4.35 -4.35 | 0.02 0.13 0.13 | 0.00 0.00 | 0.81 0.81", "As5 | -0.36 -5.75 -5.76 | -0.03 0.06 0.06 | 0.00 0.00 | -0.81 -0.81"]}, "curves_in_HSE06": {"columns": "x | Q in u½Å | the cell's energy in eV above its own minimum, of O_As–H_i(+1) | of O_As–H_i(0). Brackets mark a point that the curve leaves out, as one charge's electrons are changing their state there or before it, and a dash one that wasn't obtained.", "points": ["-1.00 | -10.20 | 2.562 | 3.369", "-0.73 | -7.44 | 1.387 | 2.233", "-0.49 | -4.99 | 0.612 | 1.447", "-0.28 | -2.89 | 0.195 | 0.972", "0.00 | 0.00 | 0.000 | 0.600", "0.14 | 1.45 | 0.038 | 0.495", "0.29 | 2.91 | 0.131 | 0.412", "0.43 | 4.36 | 0.253 | 0.328", "0.57 | 5.82 | 0.386 | 0.231", "0.71 | 7.27 | 0.523 | 0.128", "0.86 | 8.73 | (0.636) | 0.039", "1.00 | 10.18 | (0.639) | 0.000", "1.28 | 13.08 | (0.896) | 0.253", "1.42 | 14.48 | (1.281) | 0.639", "1.59 | 16.14 | (2.102) | 1.461", "1.73 | 17.61 | (3.334) | 2.693"]}, "host_crystal": {"primitive_cell_Å": ["2.8340 -2.8341 0.0000", "-2.8340 0.0000 -2.8340", "2.8340 2.8341 0.0000"], "supercell_matrix": [[3, 6, 3], [3, 0, 3], [3, 0, -3]], "nearest_image_Å": 17, "means_over_directions_in_r²SCAN": {"optical_permittivity": 11.67, "static_permittivity": 13.6, "mean_longitudinal_optical_phonon_meV": 36}, "masses_of_one_band_and_valley_in_HSE06": {"electron": {"density_of_states": 0.061, "harmonic_mean": 0.061}, "hole": {"density_of_states": 0.58, "harmonic_mean": 0.13}}}, "notes_on_the_results": {"notes_with_values_in_HSE06_unless_they_name_another_method": ["O_As–H_i(+1) is never the lowest charge (a negative U), by at least 0.19 eV: +2 and 0 are equal at 0.39 eV from the valence band's edge.", "This O_As–H_i(0) lies 0.28 eV above the lowest that was found at that charge, and so is metastable. The level between the two charges' lowest states is at 0.20 eV from the valence band's edge.", "In O_As–H_i(0), O has left its site.", "In HSE06, DD-r²SCAN, HISS and r²SCAN an atom moves by over 0.6 Å, so one straight vibration describes the change only roughly.", "In DD-r²SCAN and HISS the level stops moving along the line before it reaches the conduction band. An excited state, which an extended curve may follow, or other motions could still take it there, so this doesn't show that electrons are captured slowly.", "In this host bonds that should be equal can come out slightly unequal. "]}, "run_times": ["HSE06 relaxation and search for lower electronic states in our DFT code, 4 runs (217 atoms): 46 to 59 s each on one H100.", "HSE06 in our DFT code: both charges' relaxations, the points of both curves, and the searches for lower electronic states (217 atoms): 723 s on one H100.", "HSE06 relaxation of the perfect supercell, and band edges in the primitive cell, in our DFT code (216 atoms): 16 s on one H100.", "HSE06 electron–phonon couplings with the band edges in our DFT code (217 atoms): 487 s on one H100.", "DD-r²SCAN in our DFT code: both charges' relaxations, the points of both curves, and the searches for lower electronic states (217 atoms): 766 s on one H100.", "DD-r²SCAN relaxation of the perfect supercell, and band edges in the primitive cell, in our DFT code (216 atoms): 33 s on one H100.", "HISS in our DFT code: both charges' relaxations, the points of both curves, and the searches for lower electronic states (217 atoms): 728 s on one H100.", "HISS relaxation of the perfect supercell, and band edges in the primitive cell, in our DFT code (216 atoms): 32 s on one H100.", "r²SCAN in our DFT code: both charges' relaxations, the points of both curves, and the searches for lower electronic states (217 atoms): 4,699 s on 32 vCPUs (Intel Xeon 6975P-C).", "r²SCAN relaxation of the perfect supercell, and band edges in the primitive cell, in our DFT code (216 atoms): 182 s on 32 vCPUs (Intel Xeon)."]}